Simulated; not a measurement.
{"formula": "BaBi2O6", "space_group": "P-31m", "property": "Seebeck coefficient against doping and temperature", "of": {"carriers": "electrons"}, "method": {"name": "Boltzmann equation at a constant relaxation time, on HSE06's bands with spin–orbit coupling, as our own script fitted them to its levels and r²SCAN's", "program": "The DFT code and BoltzTraP2 26.3.1"}, "notes": ["BoltzTraP2 interpolated the bands from 65 k-points that symmetry leaves distinct, and misses further points near the edges by about 3 meV.", "Each mass is that of one parabolic band with as many electrons and the same conductivity or Seebeck coefficient.", "The values without an axis are for grains of all orientations side by side.", "While one sign of carrier conducts, the coefficient depends on how the relaxation time changes with energy, and not on its length. The second set of values has scattering in proportion to the density of states, which in doped crystals missed measurements by more, nearly always falling short, and sometimes had the wrong sign.", "The highest power factor is sought among the dopings of 10¹⁷ to 10²¹ per cm³ that give the coefficient the carriers' own sign, and leave the Fermi level within 0.5 eV of the gap.", "Doping only moves the Fermi level in the static crystal's bands, which is crude at 10²¹ per cm³. Phonon drag and polarons are left out, and whether the crystal can be so doped or so heated isn't calculated.", "The remaining notes are on the crystal's structure and ground state.", "The gap in r²SCAN is typically 20 to 30% too narrow, by our tests."], "caution": "Some of these results are doubtful; see the notes after them.", "values": {"net_doping_per_cm3": [1e+18, 1e+19, 1e+20, 1e+21], "seebeck_coefficient_microvolt_per_K": {"300 K": [-395, -205, -66, null], "600 K": [-487, -292, -122, null], "900 K": [-543, -346, -165, null]}, "seebeck_coefficient_with_scattering_by_density_of_states_microvolt_per_K": {"300 K": [-343, -160, -37, null], "600 K": [-433, -239, -77, null], "900 K": [-484, -288, -110, null]}, "seebeck_coefficient_by_axis_microvolt_per_K": {"a": {"300 K": [-396, -206, -67, null], "600 K": [-489, -294, -123, null], "900 K": [-545, -349, -168, null]}, "c": {"300 K": [-394, -204, -64, null], "600 K": [-484, -288, -116, null], "900 K": [-536, -339, -155, null]}}, "conductivity_over_relaxation_time_1e18_per_ohm_m_s": {"300 K": [0.059, 0.59, 5.3, null], "600 K": [0.056, 0.55, 5.1, null], "900 K": [0.052, 0.52, 4.9, null]}, "conductivity_over_relaxation_time_by_axis_1e18_per_ohm_m_s": {"a": {"300 K": [0.067, 0.66, 6.1, null], "600 K": [0.063, 0.62, 5.9, null], "900 K": [0.059, 0.59, 5.6, null]}, "c": {"300 K": [0.044, 0.44, 3.9, null], "600 K": [0.041, 0.4, 3.7, null], "900 K": [0.037, 0.37, 3.4, null]}}, "fermi_level_above_the_conduction_band_bottom_eV": {"300 K": [-0.05, 0.02, 0.15, null], "600 K": [-0.16, -0.04, 0.14, null], "900 K": [-0.3, -0.11, 0.11, null]}, "conductivity_mass_in_electron_masses": {"300 K": [0.48, 0.48, 0.53, null], "600 K": [0.51, 0.51, 0.55, null], "900 K": [0.54, 0.55, 0.58, null]}, "seebeck_mass_in_electron_masses": {"300 K": [0.46, 0.47, 0.49, null], "600 K": [0.48, 0.48, 0.49, null], "900 K": [0.49, 0.49, 0.5, null]}, "highest_power_factor_over_relaxation_time_1e10_W_per_m_K2_s": {"300 K": 2.8, "600 K": 7.6, "900 K": 13}, "doping_at_that_power_factor_per_cm3": {"300 K": 3e+19, "600 K": 8e+19, "900 K": 1e+20}, "seebeck_coefficient_at_that_power_factor_microvolt_per_K": {"300 K": -132, "600 K": -136, "900 K": -142}, "gap_of_these_bands_eV": 2.84}, "structure": {"cell": {"a": 5.606, "c": 5.779}, "sites": [["Ba", "1a", 0, 0, 0], ["Bi", "2d", "1/3", "2/3", 0.5], ["O", "6k", 0.3805, 0, 0.295]], "relaxed_in": "r²SCAN", "starting_structure": "a calculated one, made by putting other elements into a structure from the Materials Project or the Crystallography Open Database and relaxing it with the learned potential PET-OMat"}, "ground_state": {"method": "r²SCAN", "program": "dft", "energy_above_hull_meV_per_atom": 0, "magnetic_order": "none"}, "notes_on_the_results": {"notes": ["The bands are r²SCAN's, corrected by a fit to HSE06's own levels at 53 k-points. Near the edges the fit misses a point that is left out of it by about 18 meV, on average.", "The bands have a gap of 2.84 eV, against a gap of 1.95 eV in r²SCAN with spin–orbit coupling.", "Within 0.3 eV of their bottom, the conduction bands have minima at Γ (one valley). Near the valence band's top the fit misses one of HSE06's own levels by 101 meV.", "A null Seebeck coefficient at one doping is where the Fermi level would lie over 0.5 eV beyond the gap, which wasn't calculated.", "The remaining notes are on the crystal's structure and ground state.", "Learned potentials relaxed some other structures of this formula and put them higher, and DFT didn't calculate them, so one may still be lower."], "on_the_method": {"known_error": "In our only tests with gaps over 1 eV in r²SCAN, on three oxides and TiCoSb, whose gaps reach 2.2 eV, it fell short of all 14 measured coefficients, typically by a third."}}, "run_times": {"this_property": ["r²SCAN+SOC single point with band energies, 2 runs (9 atoms, 4×4×4 k-mesh): 13 s (bands at 44 k-points) and 13 s (bands at 61 k-points) on 16 vCPUs (AMD EPYC).", "r²SCAN+SOC single point with band energies, 4 runs (9 atoms, 4×4×4 k-mesh): from 8 s (bands at 3 k-points) to 18 s (bands at 9 k-points) on 4 vCPUs (AMD EPYC), summing to 47 s.", "Gaussian-process model of a hybrid's correction to the bands, 4 runs: 1 to 2 s each on 4 vCPUs, summing to 5 s.", "HSE06+SOC single point with band energies, 3 runs (9 atoms, 48 k-points, light settings): from 70 s (bands at 13 k-points) to 87 s (bands at 18 k-points) on 16 vCPUs (AMD EPYC), summing to 4.0 min.", "BoltzTraP2, band interpolation and Boltzmann transport (9 atoms, 11 bands, 65 irreducible k-points): 7 s on 4 vCPUs (AMD EPYC).", "BoltzTraP2, band interpolation and search for valleys (9 atoms, 11 bands, 65 irreducible k-points): 3 s on 4 vCPUs (AMD EPYC).", "Together these used 74 vCPU-minutes."]}}